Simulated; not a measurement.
{"formula": "Bi", "space_group": "R-3m", "property": "the elastic constants, and the bulk, shear and Young's moduli", "method": {"name": "small strains, starting from the crystal as relaxed in PBEsol", "program": "our DFT code", "run_in": "PBEsol", "as_run": ["Our DFT code strained the relaxed crystal, in PBEsol."], "by_quantity": ["bulk modulus: PBEsol, Hill's mean"], "in_general": "The cell is strained slightly along each independent direction, its atoms are relaxed, and the elastic constants are read from the stresses, in the ground state's own method and magnetic order. The moduli are Hill's means for a dense polycrystal at 0 K. They say how a perfect crystal gives at first, and nothing of when it yields or breaks. Our DFT code, VASP or ABINIT gives the forces and stresses, and our own scripts fit the constants to them. Outside our DFT code they also relax the atoms, and they correct VASP's stress for its cutoff."}, "notes": ["Our DFT code strained the relaxed crystal, in PBEsol."], "values": {"bulk_modulus_in_GPa": 39, "shear_modulus_in_GPa": 18, "Young's_modulus_in_GPa": 47}, "structure": {"cell": {"a": 4.525, "c": 11.644}, "sites": [["Bi", "6c", 0, 0, 0.2368]], "relaxed_in": "PBEsol", "starting_structure": "a measured one from the Crystallography Open Database"}, "notes_on_the_results": {"notes": ["Elastic constants in GPa (atoms relaxed under strains of about 2%, x along a and y in the plane of a and b): C₁₁ = 82.0, C₁₂ = 26.5, C₁₃ = 27.7, C₃₃ = 43.6, C₄₄ = 16.5, C₁₄ = −10.1.", "A polycrystal, by Hill's mean: bulk modulus 39.5 GPa, shear modulus 17.9 GPa, Young's modulus 46.7 GPa, Poisson's ratio 0.30."]}, "run_times": {"this_calculation": ["Our DFT code, PBEsol relaxation in a fixed cell for the elastic constants, 4 runs (2 atoms, 18×18×18 k-mesh): from 14 s (4 steps) to 47 s (5 steps) on 16 vCPUs, summing to 1.9 min."]}}